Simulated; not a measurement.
{"step": "Ru(dmbd)(CO)3* → Ru(CH3C(CH)C(CH2)CH3)(CO)3* + H*", "covered_by": "O*, 8 in the cell, or 5.0 a nm²", "abbreviations": {"dmbd": "2,3-dimethylbutadiene, C6H10"}, "face": "Ru(0001)", "about": "Part of a network of reactions for the thermal atomic layer deposition of Ru on itself. The slab was cut from the crystal at rev-vdW-DF2's lattice (a = 2.711, c = 4.276 Å), and is 6.4 Å thick, with its lowest 50% of atoms held. In rev-vdW-DF2's tests of this slab with Cl, CO and an adatom, a finer k-mesh than the energies' moved an energy of adsorption by up to 0.01 eV (0.5%), a wider cell (where the site was the same) by 0.01 eV (0.6%), and more held layers by 0.07 eV (3.3%), where the percentages are of those energies' mean size.", "method": "Plane-wave PAW DFT in our DFT code. rev-vdW-DF2 made the structures and vibrations, from starts that learned potentials proposed, and r²SCAN+rVV10, optB88-vdW and RPBE are single points on those structures. optB88-vdW is close kin to rev-vdW-DF2, so their agreement shows little. RPBE has no dispersion, so it binds large fragments too weakly, to the slab and to each other. A star marks what is adsorbed. Energies are electronic, with no zero-point energy unless they say so. PET-MAD ran with D3 dispersion. The slab is Ru100, with its lowest 50 atoms held, in a cell of 1.59 nm² by 25 Å, with a dipole correction. Its k-mesh is 2×2 shifted for structures and 3×3 shifted for energies, which are extrapolated from a Gaussian smearing of 0.2 eV. Each energy had a search for lower electronic states. rev-vdW-DF2's also tested for a magnet, and the other methods have spin only where it found one. In a bond or a structure the slab's atoms are marked (s) and the layer's (l), and z is from the slab's highest atom under the layer alone. Atoms count as bonded within 1.22 times the sum of their covalent radii plus 0.1 Å, and hollows of different stacking aren't told apart. Wavenumbers are with the slab held still, so by the reduced mass the stretch of a bond to one of its atoms is too low, by up to about half where that atom is much the lighter. The layer is held still too, so the stretch of a heavy atom's bond to one of its light atoms can be several times too low. The layer's copies are spectators, and whatever the equation names is added to them. Every structure has that same count, which stay whole on the slab but are arranged anew, and its energy is taken against the layer alone, as its own search arranged it, which needn't be the lowest way. What is added can squeeze the spectators into the rest of a small cell, which can cost more than on a wide face at this coverage. Only a metal atom that is added, bare or in a complex, may bond to spectators, and not if one of its ligands is their like. Any other bond to one counts as another species, and so as another step. Whether such a layer would form, or last at a process's temperature, isn't tested here. Each reactant and product is at its lowest found, in a cell of its own with the whole layer. But Ru(dmbd)(CO)3* was sought by landing the free molecule, so a lower form may lie behind a barrier. A path may pass through such a form, and the values still count from the given one.", "the_layer_alone_in_rev-vdW-DF2": {"copies_by_their_bonds": {"O to 3 Ru": 8}}, "search": "The learned potential PET-MAD began 18 scans and 40 guesses with the bonds half made, tried tops in 112 further arrangements of the spectators, and refined the lowest. DFT tried 3 of its lowest paths, and a lower one may exist. Moves between sites, of the spectators too, are taken to be faster than the step.", "known_errors": ["Against 15 barriers of small molecules on Ru, Rh, Ir and NiAl, derived from measurements (three are those of functionals that match molecular beams, one of them RPBE), the mean absolute error was 0.41 eV (46% of the mean size) in rev-vdW-DF2, 0.50 (55%) in r²SCAN+rVV10, 0.35 (39%) in optB88-vdW and 0.16 (18%) in RPBE. On average rev-vdW-DF2 put the 7 from the gas 0.56 eV (77%) too low, the 5 splittings on the surface 0.29 eV (31%) too low and the 3 recombinations 0.28 eV (22%) too high. In rev-vdW-DF2, 29 differences between them of over 0.2 eV (0.87 on average) were 58% off, and 86% had the right sign. So rev-vdW-DF2 missed our pass mark (0.2 eV and 25%, with differences under 50% off and 85% right in sign). RPBE met it. Trends between faces are barely tested. No measured case had a halogen, a precursor or a large ligand, or was on Mo or a silicide.", "In all 26 whole reactions that were checked against tabulated enthalpies (of metal halides, carbonyls and RuO₄), all four methods put the way from the gaseous precursor to the film too far uphill, by a mean 1.6 to 1.9 eV a molecule (47% to 57% of the mean size). Their spread doesn't show this error, and how it's shared among the steps is unknown.", "That check is of clean faces. Among spectators only two values were checked, water's binding among O on Ru and CO's barrier to burning among O on Rh (with 0.44 of a layer, against the measured 0.5), and the mean absolute error was 0.18 eV (20% of the mean size) in rev-vdW-DF2, 0.33 (37%) in r²SCAN+rVV10, 0.18 (21%) in optB88-vdW and 0.27 (30%) in RPBE. These are too few for a pass.", "A lower arrangement may exist. A fragment that is no step's reactant has seldom had such a start.", "Of 161 random states and tops on covered faces, a search twice as long from another seed found one lower by over 0.1 eV for 29 (18%), by 1.12 eV at most, and only a higher one for 25. It found one for 1 of the 2 that had none.", "In 14 random cases with no spin in the narrower cells, VASP's r²SCAN+rVV10 gave the saddles' heights over their two ends within 0.008 eV of this program's on average (1.0% of their mean size), and 0.04 eV at worst."], "outcome": "The top is a saddle that was converged on DFT's forces, with a negative curvature along its mode. DFT relaxations from its two sides gave the structures before and after it. Those could stop at 0.05 eV/Å, so either may be a shelf and no true minimum.", "top_above_the_reactants_eV": {"covered": {"rev-vdW-DF2": 0.97, "r²SCAN+rVV10": 0.95, "optB88-vdW": 0.98, "RPBE": 1.23, "range": "0.28 eV, 27% of their mean size (0.03 eV without RPBE)"}}, "top_above_the_free_molecule_eV": {"covered": {"rev-vdW-DF2": -2.05, "r²SCAN+rVV10": -2.56, "optB88-vdW": -1.78, "RPBE": 1.0, "range": "3.56 eV, 193% of their mean size (0.78 eV without RPBE)", "signs": "differ, but only by RPBE's"}, "clean": {"rev-vdW-DF2": -3.49, "r²SCAN+rVV10": -4.22, "optB88-vdW": -3.22, "RPBE": -0.35}}, "rise_of_the_top_from_the_clean_face_eV": {"rev-vdW-DF2": 1.45, "r²SCAN+rVV10": 1.66, "optB88-vdW": 1.44, "RPBE": 1.35, "range": "0.31 eV, 21% of their mean size (0.22 eV without RPBE)", "signs": "agree"}, "entrance": "PET-MAD pressed the molecule through the layer onto the slab and lifted it off in several ways, and DFT relaxed only the highest point of the lowest one or two, with the height of its centre held and springs that keep its bonds from stretching far, which can raise it. A point whose layer then moved by over 0.8 Å is passed over, so the easiest way in may be lower. It lay 3.3 Å from the slab, and at -0.45 eV against the free molecule in rev-vdW-DF2. So no clear barrier over the gas was seen, but the potential may hide one further in.", "rates": {"about": "By transition-state theory, at kT/h over the highest in free energy of the top and the two sides, with no tunnelling, diffusion or count of equivalent paths. Where two fragments meet, a constant is per site, and is to be multiplied by both coverages. The adsorbate's atoms vibrate harmonically on a rigid slab, with imaginary modes and those under 50 cm⁻¹ raised to that, which understates the entropy of what is loosely bound. They leave out the layer's own vibrations and the entropy of its arrangements. The products apart have no energy here, so no rise to them is counted.", "°C": [200, 300, 400], "forward": {"rev-vdW-DF2_zero_point_change_to_the_top_eV": -0.18, "rev-vdW-DF2_prefactor_over_the_top_at_300_°C_per_s": "8.8e+12", "log10_rate_constant_per_s": {"rev-vdW-DF2": [4.4, 6.0, 7.1], "r²SCAN+rVV10": [4.7, 6.2, 7.3], "optB88-vdW": [4.4, 6.0, 7.1], "RPBE": [1.7, 3.7, 5.2], "range": [3.0, 2.5, 2.1], "range_without_RPBE": [0.3, 0.2, 0.2]}}, "from_the_gas": {"about": "Of an ideal gas that is trapped at every collision, and then either leaves or takes this step, on 15 sites a nm². It assumes a free way to where the path begins, which may be a ready hole in the layer, so the real chance may be orders of magnitude lower.", "collisions_per_site_and_s_at_10_Pa": [4900.0, 4500.0, 4100.0], "log10_chance_per_collision_if_the_way_in_is_free": {"rev-vdW-DF2": [0.0, 0.0, 0.0], "r²SCAN+rVV10": [0.0, 0.0, 0.0], "optB88-vdW": [0.0, 0.0, 0.0], "RPBE": [-16.7, -15.1, -13.9], "range": [16.7, 15.1, 13.9], "range_without_RPBE": [0.0, 0.0, 0.0]}}}, "in_rev-vdW-DF2": {"apart": {"Ru(dmbd)(CO)3*": "Ru to 3 Ru; C to 3 Ru (×3); O to 1 Ru (×3)"}, "along_the_path": {"before": {"eV_against_the_top_on_the_structures_mesh": -0.74, "parting_C11–H12_Å": 1.1, "bonded": "Ru to 3 Ru; C to 1 Ru (×2); C to 3 Ru; C to 2 Ru; O to 1 Ru"}, "top": {"eV_against_the_top_on_the_structures_mesh": 0.0, "parting_C11–H12_Å": 1.61, "bonded": "Ru to 3 Ru; C to 1 Ru (×2); H to 1 Ru; C to 3 Ru; C to 2 Ru; O to 1 Ru"}, "after": {"eV_against_the_top_on_the_structures_mesh": -0.41, "parting_C11–H12_Å": 2.6, "bonded": "Ru to 3 Ru; C to 2 Ru (×2); H to 3 Ru; C to 3 Ru; O to 1 Ru"}}, "at_the_top": {"bonds_to_the_slab_Å": {"Ru1–Ru(s)": [2.67, 2.73, 2.74], "C11–Ru(s)": [2.05], "H12–Ru(s)": [1.68], "C18–Ru(s)": [2.02, 2.03, 2.14], "C20–Ru(s)": [2.09, 2.41], "O21–Ru(s)": [2.25], "C22–Ru(s)": [2.12]}, "own_bonds_Å": {"Ru1–C2": 2.29, "Ru1–C5": 2.22, "C2–C5": 1.4, "C5–C6": 1.51, "Ru1–C10": 2.2, "C5–C10": 1.48, "C10–C11": 1.43, "C10–C14": 1.5, "Ru1–O19": 2.29, "C18–O19": 1.24, "Ru1–C20": 1.95, "C20–O21": 1.23, "Ru1–C22": 2.05, "C22–O23": 1.18}, "bader_charge_e": -0.9, "bader_charges_e": {"Ru1": 0.68, "C2": -0.12, "C5": -0.06, "C6": 0.04, "C10": -0.09, "C11": -0.24, "C14": 0.04, "C18": 0.43, "O19": -1.07, "C20": 0.56, "O21": -1.08, "C22": 0.77, "O23": -1.08}, "work_function_eV": {"the_layer_alone": 5.69, "with_it": 5.02}, "wavenumbers_cm-1": "843i 66 75 84 121 127 135 161 168 173 179 199 209 212 243 258 265 274 281 303 339 363 371 384 389 397 419 448 454 469 498 517 548 562 609 725 758 827 898 904 958 981 998 1014 1084 1221 1284 1322 1335 1355 1375 1402 1418 1432 1439 1457 1484 1527 1758 1806 2890 2942 2952 2995 3007 3035 3052 3058 3146", "to_the_nearest_spectators_Å": ["H13–O(l) 2.62", "C18–O(l) 2.77", "H13–O(l) 2.84"], "structure_Å": "Ru1 0.00 0.00 2.17; C2 0.07 0.01 4.46; H3 -0.50 0.76 5.01; H4 1.16 0.06 4.56; C5 -0.59 -1.13 3.99; C6 -2.03 -1.38 4.33; H7 -2.64 -1.79 3.51; H8 -2.51 -0.45 4.67; H9 -2.07 -2.10 5.16; C10 0.20 -1.99 3.07; C11 -0.53 -2.48 1.94; H12 0.09 -3.90 1.49; H13 -1.60 -2.57 2.14; C14 1.59 -2.47 3.38; H15 1.52 -3.47 3.84; H16 2.13 -1.81 4.07; H17 2.20 -2.58 2.47; C18 2.50 -0.03 1.26; O19 2.26 0.20 2.46; C20 -1.86 0.38 1.72; O21 -2.79 1.09 2.09; C22 0.14 2.04 2.10; O23 0.27 2.96 2.83; Ru(s) 1.18 -0.77 -0.10; Ru(s) -0.13 1.68 0.03; Ru(s) -1.49 -0.75 0.00; Ru(s) -0.10 -3.10 0.03; Ru(s) 3.91 -0.77 0.02; Ru(s) 2.54 1.63 -0.09; Ru(s) -2.88 1.59 -0.10; O(l) -2.81 -4.68 1.17; O(l) 5.26 0.13 1.21; O(l) -4.28 -2.33 1.22"}}, "notes": ["The two faces' tops are bound in unlike ways, so their difference includes a change of path."], "doubts": ["Some of these results are doubtful; see the notes after them."], "notes_on_the_results": {"doubts": ["Ru(dmbd)(CO)3* on the clean face has a ligand that touches its Ru only by another atom than the usual C, which is 2.70 Å away.", "In rev-vdW-DF2 1 of 4 starts of Ru(dmbd)(CO)3* on the clean face didn't stay as they were. The lowest of those became Ru(dmbd)(CO)2* + CO*, 0.15 eV above the given state, which may be short-lived."]}, "run_times": ["a search for a fragment's layers with the learned potential PET-MAD (137 atoms): 3,325 s on 16 vCPUs (AMD EPYC).", "anneals by molecular dynamics, and relaxations with a learned potential, and not DFT (108 atoms): 91 s on one shared H100.", "relaxations with a learned potential, and not DFT (108 atoms): 1 s on one shared H100.", "rev-vdW-DF2 relaxation of a slab in our DFT code, 4 runs (108 atoms): 76 to 169 s each on 16 vCPUs (AMD EPYC).", "rev-vdW-DF2 single point on a slab in our DFT code, with a search for lower electronic states, 4 runs (108 to 131 atoms): 48 to 1,499 s each on 16 vCPUs (AMD EPYC).", "a search for a fragment's poses with the learned potential PET-MAD (123 atoms): 978 s on 16 vCPUs (AMD EPYC).", "a search for a step's saddles with the learned potential PET-MAD, 2 runs (123 to 131 atoms): 1,520 to 2,143 s each on 16 vCPUs (AMD EPYC).", "a search for a fragment's poses among spectators with the learned potential PET-MAD (131 atoms): 1,073 s on 16 vCPUs (AMD EPYC).", "rev-vdW-DF2 search for a saddle and its ends in our DFT code, with the learned potential PET-MAD choosing the steps (131 atoms): 2,695 s on 16 vCPUs (AMD EPYC).", "r²SCAN+rVV10 single point on a slab in our DFT code, with a search for lower electronic states, 2 runs (108 to 131 atoms): 403 to 587 s each on 16 vCPUs (AMD EPYC).", "optB88-vdW single point on a slab in our DFT code, with a search for lower electronic states, 2 runs (108 to 131 atoms): 111 to 166 s each on 16 vCPUs (AMD EPYC).", "RPBE single point on a slab in our DFT code, with a search for lower electronic states, 2 runs (108 to 131 atoms): 74 to 148 s each on 16 vCPUs (AMD EPYC).", "rev-vdW-DF2 force constants of an adsorbate by finite differences in our DFT code, 4 runs (131 atoms): 1,597 to 1,923 s each on 16 vCPUs (AMD EPYC)."]}